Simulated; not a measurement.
{"material": "amorphous Ge₃₂As₁₂Se₂₈Te₂₈", "nominal_atomic_percent": {"As": 12.0, "Ge": 32.0, "Se": 28.0, "Te": 28.0}, "how_its_cells_were_made": "A learned potential (a NEP) cooled 6 melts of about 100 atoms (starting temperature 1200 K) at 0.7 K/ps, under 0.3 GPa, and another, PET-MAD, annealed them. VASP, in r²SCAN+rVV10 without spin, then relaxed each glass's atoms and volume at 0 K. The melts were cooled under a load, which was chosen to bring six trial glasses near their measured densities. So fast a quench leaves more disorder than a real glass has, and the composition may really crystallise or unmix.", "cells": 6, "density": {"method": "The volume that VASP's r²SCAN+rVV10 gave after the learned potential's quench.", "known_error": "It was about 4% under the measured density in 32 chalcogenide glasses and films.", "g_per_cm3": 4.87}, "thermal_conductivity": {"method": "Calculated by the harmonic theory of Allen and Feldman, in r²SCAN+rVV10 without spin, by our plane-wave PAW DFT code. That relaxed each cell's atoms again at its volume, to 0.003 eV/Å, and found its force constants by perturbation theory, at 300 eV and Γ. They were interpolated to 4×4×4 wavevectors, with the long-ranged forces of the Born charges. A mode's diffusivity sums its couplings to the others by the heat flux, and we gave that sum's delta function a Gaussian's standard deviation of 0.36 to 0.37 meV, which is four spacings of the lower half of the modes. The modes have Bose–Einstein statistics, and the structure is frozen at every temperature. Anharmonicity, the long free paths of sound waves, any electrons' heat and a film's interfaces are left out.", "known_error": "It usually reads low, and it failed its check on changes. For about 35 chalcogenide glasses and films at room temperature, it gave a median of about 0.75 of the measured value, and 0.6 to 1.15 for eight in ten. Most bulk selenides read about 0.7, as did Ge₂Sb₂Te₅, the best-measured film, while one laboratory's films and two Te-rich glasses mostly read high. It followed the changes among bulk Ge–Ga–Se glasses, but among like tellurides it did worse than assuming none. Other temperatures are unchecked, and many such glasses soften or crystallise below 600 K.", "numerical_tests": "In tests on about ten chalcogenide cells, another k-point moved the value at 300 K by up to 4%, and the recommended 500 eV by about 1% at most. Leaving out the Born charges' forces lowered it by 2 to 6%. VASP's force constants, with our own sum, gave 7% more in one cell. Twice the atoms moved GeSe₂'s by −1 ± 3%.", "cautions": ["Some of these results are doubtful; see the notes after them."], "at_300_k_w_per_m_k": 0.143, "its_standard_error_over_the_cells": 0.003, "by_cell_at_300_k_w_per_m_k": {"1": 0.138, "2": 0.15, "3": 0.149, "4": 0.136, "5": 0.135, "6": 0.15}, "thermal_diffusivity_at_300_k_mm2_per_s": 0.111, "by_temperature_w_per_m_k": {"100 K": 0.131, "150 K": 0.138, "200 K": 0.141, "250 K": 0.142, "300 K": 0.143, "400 K": 0.144, "500 K": 0.144, "600 K": 0.144}, "notes_on_the_results": {"cautions": ["In cell 5, some interpolated modes away from Γ are imaginary, and are left out.", "Cell 6: It had an imaginary mode of 2.6 cm⁻¹ at Γ, and was pushed along that and relaxed again."]}}, "minimum_thermal_conductivity": {"method": "Cahill and Pohl's formula, for comparison, with the speeds of sound from Voigt's averages of VASP's r²SCAN+rVV10 elastic constants. For those a learned potential proposed how the ions follow a strain.", "known_error": "It reads high. For about 35 chalcogenides, the value at 300 K was a median 1.3 times the measured one, and 1.1 to 2.1 for eight in ten. Such cells' Young's moduli average about 14% under the measured ones, so the speeds are probably a little low.", "longitudinal_and_transverse_speeds_km_per_s": [2.33, 1.27], "at_300_k_w_per_m_k": 0.27, "at_high_temperature_w_per_m_k": 0.28}, "thermodynamics": {"method": "Our harmonic sums over the same r²SCAN+rVV10 modes of our DFT code, at constant volume.", "known_error": "They weren't checked against measurements. They leave out anharmonicity, expansion, the glass transition and the configurational entropy.", "heat_capacity_j_per_g_k": {"100 K": 0.2, "150 K": 0.234, "200 K": 0.251, "250 K": 0.26, "300 K": 0.265, "400 K": 0.27, "500 K": 0.272, "600 K": 0.274}, "vibrational_entropy_at_300_k_j_per_k_and_mole_of_atoms": 42.5, "zero_point_energy_mev_per_atom": 24.9}, "vibrations": {"method": "Our sums over the same harmonic r²SCAN+rVV10 modes and Allen–Feldman diffusivities of our DFT code, with the cells pooled. A participation ratio is 1 where all atoms share a mode's energy equally.", "known_error": "They weren't checked against measurements. In four cells of various glasses, VASP's wavenumbers agreed within about 5 cm⁻¹ (root mean square). So small a cell describes the lowest band poorly, and overstates a localised mode's participation ratio.", "columns": ["per cent of the modes", "their mean diffusivity in mm²/s", "per cent of the conductivity at 300 K", "their mean participation ratio at Γ", "per cent of the infrared intensity at Γ, by the Born charges of every cell"], "by_wavenumber_per_cm": {"0 to 20": [2.4, 0.489, 11.0, 0.33, 0.3], "20 to 40": [8.7, 0.283, 23.3, 0.41, 1.6], "40 to 60": [11.8, 0.209, 23.2, 0.43, 2.8], "60 to 80": [12.5, 0.157, 18.4, 0.45, 4.2], "80 to 100": [10.5, 0.107, 10.4, 0.42, 5.7], "100 to 120": [7.0, 0.075, 4.9, 0.33, 4.8], "120 to 140": [4.3, 0.034, 1.3, 0.17, 4.7], "140 to 160": [4.8, 0.026, 1.1, 0.14, 6.3], "160 to 180": [5.5, 0.022, 1.1, 0.12, 7.6], "180 to 200": [4.9, 0.019, 0.8, 0.11, 8.7], "200 to 220": [6.4, 0.022, 1.2, 0.12, 12.4], "220 to 240": [6.6, 0.023, 1.3, 0.13, 13.3], "240 to 260": [6.5, 0.023, 1.3, 0.13, 12.8], "260 to 280": [4.6, 0.016, 0.6, 0.1, 8.8], "280 to 300": [2.9, 0.009, 0.2, 0.07, 4.4], "300 to 320": [0.7, 0.005, 0.0, 0.05, 1.8]}}, "dielectric_response": {"method": "Perturbation theory in r²SCAN+rVV10 by our DFT code, on one shifted k-point, with the ions' part from the harmonic modes at Γ. One soft mode can dominate that part in a cell, so these are medians over every cell.", "known_error": "These weren't checked against measurements, and defect levels in a quenched cell's gap can inflate them. In 99 chalcogenide cells the electronic constant was a median 6% above that of a method in VASP, and the static one 9%. In cells 1, 3, 4, 5 and 6, the program warned that the k-points may be too few for this response.", "electronic_dielectric_constant": 11.5, "static_dielectric_constant": 18.9, "mean_born_charges_e": {"As": 0.5, "Ge": 2.14, "Se": -1.67, "Te": -0.91}}, "run_times": ["r²SCAN+rVV10 relaxation, perturbation theory with a field and Allen–Feldman sums in our DFT code, 6 runs (100 atoms): 1,079 to 2,049 s each on 16 vCPUs (AMD EPYC)."]}